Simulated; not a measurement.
{"formula": "La6PdZn", "space_group": "I4/mmm", "property": "orbital make-up of the electronic states", "method": {"name": "r²SCAN, with Löwdin's projections of the states", "program": "our DFT code", "known_error": "In our tests on 61 crystals, our DFT code and VASP agreed within 0.05 eV on a centre and 1 point on a share nine times in ten, but another choice of orbitals often changes a share by 10 to 60% of itself, and typically moves a centre by 0.1 eV, or by 0.3 for an early metal's d and 0.7 for a metal's p."}, "notes": ["Our DFT code projects the states on free atoms' orbitals, made orthogonal by Löwdin's method, and our own script averages over energy, so counts and shares are approximate.", "A shell's centre is the mean energy of the middle 80% of its filled states, over all its element's atoms, and its marks are the means around their 10% and 90% points. Its count includes its share of the bonds, so a formally empty shell has one too.", "In our tests against measurement (in arXiv:1505.05245 and arXiv:2007.11150), r²SCAN put the d states of Zn and Cd 1.6 to 3.2 eV too high.", "Energies are from the Fermi level, and states are counted down to −12 eV, or −17 for La 5d and Zn 3d. A shell may have gaps between its marks, so its centre is a mean and needn't be a level. Weight in a distant band can pull a mark far out, and the centre too.", "Densities of states are of both spins, and are converged to about 5%, except beside narrow peaks and in dips. Those at the Fermi level are averaged over about 0.1 eV, so beside a steep edge they take in its tail.", "The rest of the states lies in shells that aren't named, such as most elements' outer s, or in no orbital, as between the atoms. Most metals' empty p shells aren't projected on, so their neighbours' counts and shares take in part of that weight.", "The d shell of La is wide enough to take in part of the neighbours' states, so its weight in the filled states and at the Fermi level can be too high.", "The f shell of La is empty in the free atom, so its count is mixed in from other states, and its weight in the filled states and at the Fermi level depends much on the projection.", "The remaining notes are on the crystal's structure and ground state.", "r²SCAN can give a metal moments that are too large, or that the real one lacks, and can choose the wrong order."], "values": {"filled_shells": {"La 5d": {"electrons_per_atom": 2.3, "centre_eV": -1.14, "lower_mark_eV": -3.1, "upper_mark_eV": -0.2}, "La 4f": {"electrons_per_atom": 0.1, "centre_eV": -0.89, "lower_mark_eV": -2.9, "upper_mark_eV": -0.1}, "Pd 4d": {"electrons_per_atom": 9.2, "centre_eV": -3.06, "lower_mark_eV": -3.2, "upper_mark_eV": -2.5}, "Zn 3d": {"electrons_per_atom": 9.9, "centre_eV": -7.26, "lower_mark_eV": -7.3, "upper_mark_eV": -7.2}}, "states_at_the_fermi_level_per_eV_per_atom": 0.95, "mean_states_per_eV_per_atom_in_ranges_from_the_fermi_level": {"−1.5 to 0 eV": 1.12, "−0.3 to 0 eV": 0.97, "0 to 0.3 eV": 0.85, "0 to 1.5 eV": 1.33}, "shares_at_the_fermi_level_percent": {"La 5d": 71, "La 4f": 8, "Pd 4d": 3, "the rest": 17}, "states_at_the_fermi_level_per_eV_per_atom_of_its_element": {"La 5d": 0.9, "La 4f": 0.11, "Pd 4d": 0.25, "Zn 3d": 0.009}}, "structure": {"cell": {"a": 5.33, "c": 17.933}, "sites": [["La", "4e", 0, 0, 0.2523], ["La", "8g", 0, 0.5, 0.1003], ["Pd", "2a", 0, 0, 0], ["Zn", "2b", 0, 0, 0.5]], "relaxed_in": "r²SCAN", "starting_structure": "a calculated one from the Alexandria database"}, "ground_state": {"method": "r²SCAN", "program": "our DFT code", "energy_above_hull_meV_per_atom": 42, "magnetic_order": "antiferromagnetic"}, "notes_on_the_results": {"notes": ["Within 1.5 eV of the Fermi level the density of states, per eV and atom and averaged over about 0.1 eV, is highest (2.23) at the upper end of that range. Within 1.5 eV of the Fermi level it is lowest (0.78) at +0.20 eV."]}, "run_times": {"this_property": ["Our DFT code, r²SCAN single point with density of states, 2 runs (16 atoms, 147 k-points, 676-point k-mesh for the density of states, spin-polarised): 2.7 to 2.9 min each on 16 vCPUs (AMD EPYC)."]}}